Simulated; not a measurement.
{"formula": "BaAg6As2", "space_group": "P4/mmm", "property": "relaxed structure and formation energy", "method": {"name": "r²SCAN", "program": "dft", "known_error": "On compounds other than oxides and halides in our tests, it missed measured formation enthalpies by 0.06 eV per atom and volumes by 1.6% on average. Its competing phases and elements may have used any of our builds. Put on one zero, their energies agreed within 0.13 meV per atom in nine of ten, but about one magnetic run in fifty ended in another state."}, "notes": ["A learned potential took the relaxation's first steps, and DFT finished it. No distortion of lower symmetry was looked for, except any that an order of spins or orbitals brings, so the crystal may be unstable against one.", "The hull is built from a list of measured and predicted phases of these elements, in the same method. Most of those were relaxed by a learned potential and then loosely by DFT, which in a few left the potential's cell as it was.", "In our tests the cohesive energies of 22 transition metals missed by 0.4 eV per atom on average, and a compound carries its elements' errors in proportion.", "The states at the Fermi level are averaged over about 0.1 eV.", "A label such as Ag1 counts that element's sites, in the structure's order.", "The formation energy is relative to bcc Ba, fcc Ag and black As (not its usual form).", "Our list of phases has no other structure of this formula, so none was compared."], "structure": {"cell": {"a": 4.452, "c": 9.566}, "sites": [["Ba", "1a", 0, 0, 0], ["Ag", "1b", 0, 0, 0.5], ["Ag", "1d", 0.5, 0.5, 0.5], ["Ag", "4i", 0, 0.5, 0.3114], ["As", "2h", 0.5, 0.5, 0.1588]], "relaxed_in": "r²SCAN", "before_relaxation": {"source": "a calculated one, made by putting other elements into a structure from the Materials Project or the Crystallography Open Database and relaxing it with the learned potential PET-OMat", "space_group": "P4/mmm", "cell": {"a": 4.517, "c": 9.507}, "sites": [["Ba", "1a", 0, 0, 0], ["Ag", "1b", 0, 0, 0.5], ["Ag", "1d", 0.5, 0.5, 0.5], ["Ag", "4i", 0, 0.5, 0.3097], ["As", "2h", 0.5, 0.5, 0.1537]]}}, "values": {"formation_energy_eV_per_atom": -0.307, "energy_above_hull_meV_per_atom": 24, "cohesive_energy_eV_per_atom": 3.08, "band_gap_eV": 0.0, "states_at_fermi_level_per_eV_per_atom": 0.26, "unenhanced_sommerfeld_coefficient_mJ_per_K2_per_mol_of_atoms": 0.6, "density_g_per_cm3": 8.19, "volume_Å3_per_atom": 21.06, "magnetic_order": "none", "dimensions_of_bonding": 3, "is_polar": false, "nearest_neighbours_Å": {"Ag–As": 2.66, "Ag–Ag": 2.87, "Ba–As": 3.49}, "neighbours": {"Ba": "8 As at 3.49 Å [distorted BaAs₈ cube]", "Ag1": "12 Ag (8 at 2.87 and 4 at 3.15 Å) [cuboctahedron]", "Ag2": "12 Ag (8 at 2.87 and 4 at 3.15 Å) and 2 As at 3.26 Å", "Ag3": "2 As at 2.66 Å and 8 Ag (4 at 2.87 and 4 at 3.15 Å)", "As": "5 Ag (4 at 2.66 and 1 at 3.26 Å), 1 As at 3.04 Å and 4 Ba at 3.49 Å"}, "shortest_distances_of_other_pairs_Å": {"Ba–Ag": 3.72}, "lowest_mixture_of_other_formulas": [{"formula": "Ag", "share_of_atoms": 0.611}, {"formula": "BaAs3", "space_group": "C2/m", "share_of_atoms": 0.222, "formation_energy_eV_per_atom": -0.78, "structure_is_from": "the Materials Project"}, {"formula": "BaAgAs", "space_group": "P6_3/mmc", "share_of_atoms": 0.167, "formation_energy_eV_per_atom": -0.946, "structure_is_from": "the Materials Project"}], "energy_above_that_mixture_meV_per_atom": 24}, "notes_on_the_results": {"notes": ["Through its 8 As, Ba shares faces with 4 Ba, and edges with 4 Ba. That count leaves out Ag.", "The relaxed crystal is itself among the listed phases, one built by analogy.", "No lower state came from starting with parallel spins.", "Its electrons could fill whole bands, but these overlap the next by at least 1.88 eV."]}, "run_times": {"relaxation_and_ground_state": ["The learned potential PET-MAD, first guess at the structure, which DFT may not use (9 atoms): 13 s on 4 vCPUs (AMD EPYC).", "r²SCAN single point, 5 runs (9 atoms): from 9 s (192 k-points, light settings) to 21 s (486 k-points) on 4 vCPUs (AMD EPYC), summing to 75 s.", "r²SCAN relaxation (9 atoms, 196 k-points, 5 steps): 24 s on 4 vCPUs (AMD EPYC).", "r²SCAN relaxation (9 atoms, 486 k-points, 5 steps): 13 s on 16 vCPUs (AMD EPYC).", "r²SCAN single point with band energies (9 atoms, 256 k-points, bands at 126 k-points): 12 s on 16 vCPUs (AMD EPYC).", "Together these used 14 vCPU-minutes."]}}